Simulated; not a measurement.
{"formula": "Cu2CdGeSe3S", "space_group": "Cm", "property": "surface energy and band edges", "of": {"face": "(0 1 0)", "terminations": ["CuSe, with CuSe at 0.27 Å beneath it as cut", "CdGeSeS, with CuSe at 1.89 Å beneath it as cut"]}, "method": {"name": "r²SCAN on a slab, with HSE06 for the band edges that are marked so", "program": "dft", "known_error": "In our tests on ten faces, ionisation energies were on average 0.4 eV off in HSE06 and 0.8 in r²SCAN, and up to 1.1 and 1.7 too low (MgO), and seven faces' affinities 0.3 and 0.4 eV off on average, and up to 0.9 and 1.2; the surface energy is untested."}, "notes": ["The band edges given are the crystal's own.", "Broken Ge–Se bonds may be left dangling, and a face that rebonds can have a far lower energy and other band edges.", "The surface stress is rough: in our test on one face of a metal, it went from 0.8 to 1.9 N/m with the mesh and the thickness.", "The cut breaks 2.3 Cd–Se (2.65 Å), 2.3 Cu–S (2.27 Å), 2.3 Cu–Se (2.43 Å) and 2.3 Ge–Se (2.39 Å) bonds per nm², for the two new faces together.", "The slab's two sides differ, so its energy and stress are their means, and any pair of numbers is in the order of the terminations.", "The slab is bare and stoichiometric. A learned potential (PET-OMat) chose its cut and starting positions, from which r²SCAN relaxed it, with its middle held. A reconstruction may have been missed.", "The remaining notes are on the crystal's structure and ground state.", "r²SCAN puts Cu's and Ag's filled d levels too high, so such a compound's gap is typically 0.6 to 1.1 eV too narrow, and can close."], "caution": "Some of these results are doubtful; see the notes after them.", "structure": {"cell": {"a": 8.054, "b": 8.074, "c": 6.76, "beta": 126.05}, "sites": [["Cu", "4b", 0, 0.2356, 0], ["Cd", "2a", 0.4869, 0, 0.4781], ["Ge", "2a", 0.9993, 0, 0.4831], ["Se", "2a", 0.6307, 0, 0.2102], ["Se", "4b", 0.1311, 0.2315, 0.757], ["S", "2a", 0.0929, 0, 0.2239]], "relaxed_in": "r²SCAN", "starting_structure": "a calculated one from the Open Quantum Materials Database", "slab": {"atoms": 40, "thickness_A": 20.2, "surface_cell": {"a": 6.76, "b": 6.82, "gamma": 107.2}}}, "values": {"mean_surface_energy_J_per_m2": 0.51, "ionisation_energy_eV": [5.61, 5.25], "electron_affinity_eV": [5.31, 4.95], "ionisation_energy_hse06_eV": [6.15, 5.55], "electron_affinity_hse06_eV": [5.13, 4.53], "work_function_eV": [5.6, 5.24], "mean_tensile_surface_stress_averaged_over_directions_N_per_m": 0.6, "outer_atoms_move_out_from_slab_middle_A": [{"Se": 0.26, "Cu": -0.6}, {"Cd": -0.42, "Ge": 0.24, "Se": 0.09, "S": 0.01}]}, "ground_state": {"method": "r²SCAN", "program": "dft", "energy_above_hull_meV_per_atom": 9, "magnetic_order": "none"}, "notes_on_the_results": {"notes": ["The slab has no gap, because its faces have states of their own or charge passes between them. Moments or a larger reconstruction could open a gap and lower the energy.", "HSE06 was run on a mesh that is coarse for a slab with no gap, so its band edges are less sure.", "Another cut of this face gives 0.53 J/m², as the mean of its two sides.", "Another cut of this face gives 0.54 J/m²."]}, "run_times": {"this_property": ["The learned potential PET-OMat, first guess at the structure, which DFT may not use (8 atoms): 13 s on 4 vCPUs (AMD EPYC).", "The learned potential PET-OMat, screening and relaxations of candidate slabs, 3 runs (at most 128 atoms): from 57 s (1 face) to 4.6 min (13 faces) on 16 vCPUs (AMD EPYC), summing to 6.7 min.", "r²SCAN single point, 26 runs: from 17 s (16 atoms, 108 k-points) to 6.2 min (80 atoms, 35 k-points, cell with vacuum) on 16 vCPUs (AMD EPYC), summing to 48 min.", "r²SCAN single point, 5 runs: from 21 s (8 atoms, 175 k-points) to 46 s (8 atoms, 225 k-points) on 4 vCPUs (AMD EPYC), summing to 3.0 min.", "r²SCAN relaxation in a fixed cell, 12 runs (cell with vacuum): from 31 s (24 atoms, 16 k-points, 5 steps) to 6.8 min (80 atoms, 20 k-points, 7 steps) on 16 vCPUs (AMD EPYC), summing to 23 min.", "r²SCAN single point with band energies, 3 runs (cell with vacuum): from 72 s (32 atoms, 25 k-points, bands at 38 k-points) to 3.0 min (64 atoms, 15 k-points, bands at 17 k-points) on 16 vCPUs (AMD EPYC), summing to 5.6 min.", "r²SCAN single point with band energies, 2 runs (8 atoms, bands at 1 k-point): 16 s (80 k-points) and 17 s (5×5×5 k-mesh) on 4 vCPUs (AMD EPYC).", "HSE06 single point with band energies (8 atoms, 80 k-points, bands at 1 k-point): 23 s on 16 vCPUs (AMD EPYC).", "HSE06 single point, 5 runs (cell with vacuum): from 67 s (24 atoms, 9 k-points) to 6.4 min (48 atoms, 6 k-points) on 16 vCPUs (AMD EPYC), summing to 14 min.", "Together these used 26 vCPU-hours.", "These runs were for 6 cuts of its faces together."]}}